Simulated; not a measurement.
{"step": "Al(C2H5)3* → Al(C2H5)2* + C2H5*", "covered_by": "iPr-amd*, 2 in the cell, or 1.2 a nm²", "abbreviations": {"iPr-amd": "N,N'-diisopropylacetamidinate, C8H17N2"}, "face": "NiAl(110)", "about": "Part of a network of reactions for the thermal atomic layer deposition of NiAl on itself. The slab was cut from the crystal at rev-vdW-DF2's lattice (a = 2.881 Å), and is 6.2 Å thick, with its lowest 50% of atoms held and Al and Ni outermost. In rev-vdW-DF2 it had the lowest surface energy of 8 endings of 5 low-index faces that aren't polar, each in its smallest cell, at chemical potentials midway between those of the film's equilibria with its two neighbouring solids. In rev-vdW-DF2's tests of this slab with Cl, CO and an adatom, a finer k-mesh than the energies' moved an energy of adsorption by up to 0.02 eV (1.2%), a wider cell (where the site was the same) by 0.01 eV (1.1%), and more held layers by 0.04 eV (2.9%), where the percentages are of those energies' mean size.", "method": "Plane-wave PAW DFT in our DFT code. rev-vdW-DF2 made the structures and vibrations, from starts that learned potentials proposed, and r²SCAN+rVV10, optB88-vdW and RPBE are single points on those structures. optB88-vdW is close kin to rev-vdW-DF2, so their agreement shows little. RPBE has no dispersion, so it binds large fragments too weakly, to the slab and to each other. A star marks what is adsorbed. Energies are electronic, with no zero-point energy unless they say so. PET-MAD ran with D3 dispersion. The slab is Al56Ni56, with its lowest 56 atoms held, in a cell of 1.64 nm² by 25 Å, with a dipole correction. Its k-mesh is 2×2 shifted for structures and 3×3 for energies, which are extrapolated from a Gaussian smearing of 0.2 eV. Each energy had a search for lower electronic states. rev-vdW-DF2's also tested for a magnet, and the other methods have spin only where it found one. In a bond or a structure the slab's atoms are marked (s) and the layer's (l), and z is from the slab's highest atom under the layer alone. Atoms count as bonded within 1.22 times the sum of their covalent radii plus 0.1 Å, and hollows of different stacking aren't told apart. Wavenumbers are with the slab held still, so by the reduced mass the stretch of a bond to one of its atoms is too low, by up to about half where that atom is much the lighter. The layer is held still too, so the stretch of a heavy atom's bond to one of its light atoms can be several times too low. The layer's copies are spectators, and whatever the equation names is added to them. Every structure has that same count, which stay whole on the slab but are arranged anew, and its energy is taken against the layer alone, as its own search arranged it, which needn't be the lowest way. What is added can squeeze the spectators into the rest of a small cell, which can cost more than on a wide face at this coverage. Only a metal atom that is added, bare or in a complex, may bond to spectators, and not if one of its ligands is their like. Any other bond to one counts as another species, and so as another step. Whether such a layer would form, or last at a process's temperature, isn't tested here. Each reactant and product is at its lowest found, in a cell of its own with the whole layer. But Al(C2H5)3* was sought by landing the free molecule, so a lower form may lie behind a barrier. A path may pass through such a form, and the values still count from the given one.", "the_layer_alone_in_rev-vdW-DF2": {"copies_by_their_bonds": {"N to 1 Al (×2)": 2}}, "search": "The learned potential PET-MAD began 18 scans and 40 guesses with the bonds half made, tried tops in 64 further arrangements of the spectators, and refined the lowest. DFT tried 4 of its lowest paths, and a lower one may exist. Moves between sites, of the spectators too, are taken to be faster than the step.", "known_errors": ["Against 15 barriers of small molecules on Ru, Rh, Ir and NiAl, derived from measurements (three are those of functionals that match molecular beams, one of them RPBE), the mean absolute error was 0.41 eV (46% of the mean size) in rev-vdW-DF2, 0.50 (55%) in r²SCAN+rVV10, 0.35 (39%) in optB88-vdW and 0.16 (18%) in RPBE. On average rev-vdW-DF2 put the 7 from the gas 0.56 eV (77%) too low, the 5 splittings on the surface 0.29 eV (31%) too low and the 3 recombinations 0.28 eV (22%) too high. In rev-vdW-DF2, 29 differences between them of over 0.2 eV (0.87 on average) were 58% off, and 86% had the right sign. So rev-vdW-DF2 missed our pass mark (0.2 eV and 25%, with differences under 50% off and 85% right in sign). RPBE met it. Trends between faces are barely tested. No measured case had a halogen, a precursor or a large ligand, or was on Mo or a silicide.", "In all 26 whole reactions that were checked against tabulated enthalpies (of metal halides, carbonyls and RuO₄), all four methods put the way from the gaseous precursor to the film too far uphill, by a mean 1.6 to 1.9 eV a molecule (47% to 57% of the mean size). Their spread doesn't show this error, and how it's shared among the steps is unknown.", "That check is of clean faces. Among spectators only two values were checked, water's binding among O on Ru and CO's barrier to burning among O on Rh (with 0.44 of a layer, against the measured 0.5), and the mean absolute error was 0.18 eV (20% of the mean size) in rev-vdW-DF2, 0.33 (37%) in r²SCAN+rVV10, 0.18 (21%) in optB88-vdW and 0.27 (30%) in RPBE. These are too few for a pass.", "A lower arrangement may exist. A fragment that is no step's reactant has seldom had such a start.", "Of 161 random states and tops on covered faces, a search twice as long from another seed found one lower by over 0.1 eV for 29 (18%), by 1.12 eV at most, and only a higher one for 25. It found one for 1 of the 2 that had none.", "In 14 random cases with no spin in the narrower cells, VASP's r²SCAN+rVV10 gave the saddles' heights over their two ends within 0.008 eV of this program's on average (1.0% of their mean size), and 0.04 eV at worst."], "outcome": "The top is a saddle that was converged on DFT's forces, with a negative curvature along its mode. DFT relaxations from its two sides gave the structures before and after it. Those could stop at 0.05 eV/Å, so either may be a shelf and no true minimum. The Al–C distance is already 2.83 Å in the minimum before this saddle, which is past what counts as a bond. ", "top_above_the_reactants_eV": {"covered": {"r²SCAN+rVV10": 0.22, "optB88-vdW": 0.47, "RPBE": 0.93}, "clean": {"r²SCAN+rVV10": 0.19, "optB88-vdW": 0.27, "RPBE": 0.26}}, "top_above_the_free_molecule_eV": {"covered": {"r²SCAN+rVV10": -0.69, "optB88-vdW": -0.38, "RPBE": 2.48, "signs": "differ, but only by RPBE's"}, "clean": {"r²SCAN+rVV10": -1.18, "RPBE": 0.42}}, "rise_of_the_top_from_the_clean_face_eV": {"r²SCAN+rVV10": 0.49, "optB88-vdW": 0.6, "RPBE": 2.06, "signs": "agree"}, "entrance": "PET-MAD pressed the molecule through the layer onto the slab and lifted it off in several ways, and DFT relaxed only the highest point of the lowest one or two, with the height of its centre held and springs that keep its bonds from stretching far, which can raise it. A point whose layer then moved by over 0.8 Å is passed over, so the easiest way in may be lower. It lay 6.6 Å from the slab, and at -0.18 eV against the free molecule in rev-vdW-DF2. So no clear barrier over the gas was seen, but the potential may hide one further in. The layer moved by up to 0.5 Å in that relaxation, so a point further in may lie higher.", "rates": {"about": "By transition-state theory, at kT/h over the highest in free energy of the top and the two sides, with no tunnelling, diffusion or count of equivalent paths. Where two fragments meet, a constant is per site, and is to be multiplied by both coverages. The adsorbate's atoms vibrate harmonically on a rigid slab, with imaginary modes and those under 50 cm⁻¹ raised to that, which understates the entropy of what is loosely bound. They leave out the layer's own vibrations and the entropy of its arrangements. The products apart have no energy here, so no rise to them is counted.", "°C": [200, 300, 400], "forward": {"rev-vdW-DF2_zero_point_change_to_the_top_eV": -0.01, "rev-vdW-DF2_prefactor_over_the_top_at_300_°C_per_s": "3.0e+12", "log10_rate_constant_per_s": {"rev-vdW-DF2": [8.7, 9.3, 9.8], "r²SCAN+rVV10": [10.3, 10.7, 11.0], "optB88-vdW": [7.6, 8.5, 9.1], "RPBE": [2.7, 4.4, 5.6], "range": [7.6, 6.3, 5.4], "range_without_RPBE": [2.7, 2.2, 1.9]}}, "from_the_gas": {"about": "Of an ideal gas that is trapped at every collision, and then either leaves or takes this step, on 15 sites a nm². It assumes a free way to where the path begins, which may be a ready hole in the layer, so the real chance may be orders of magnitude lower.", "collisions_per_site_and_s_at_10_Pa": [7600.0, 6900.0, 6300.0], "log10_chance_per_collision_if_the_way_in_is_free": {"rev-vdW-DF2": [-4.1, -4.6, -4.9], "r²SCAN+rVV10": [-0.5, -1.5, -2.3], "optB88-vdW": [-3.7, -4.2, -4.6], "RPBE": [-34.1, -29.3, -26.0], "range": [33.6, 27.8, 23.7], "range_without_RPBE": [3.6, 3.1, 2.6]}}}, "in_rev-vdW-DF2": {"apart": {"Al(C2H5)3*": "Al to 1 Al and 2 Ni; C to 1 Ni"}, "along_the_path": {"before": {"eV_against_the_top_on_the_structures_mesh": -0.13, "parting_Al1–C16_Å": 2.83, "bonded": "Al to 1 Ni; C to 1 Ni"}, "top": {"eV_against_the_top_on_the_structures_mesh": 0.0, "parting_Al1–C16_Å": 2.63, "bonded": "Al to 2 Al and 2 Ni; C to 1 Ni"}, "after": {"eV_against_the_top_on_the_structures_mesh": -0.08, "parting_Al1–C16_Å": 3.47, "bonded": "Al to 1 Ni; C to 1 Al and 1 Ni; H to 1 Al"}}, "at_the_top": {"bonds_to_the_slab_Å": {"Al1–Ni(s)": [2.43, 2.66], "Al1–Al(s)": [3.03, 3.04], "C16–Ni(s)": [2.08]}, "own_bonds_Å": {"Al1–C2": 2.03, "C2–C5": 1.53, "Al1–C9": 2.02, "C9–C12": 1.54, "C16–C19": 1.53}, "bader_charge_e": 0.06, "bader_charges_e": {"Al1": 1.99, "C2": -0.61, "C5": 0.01, "C9": -0.62, "C12": 0.03, "C16": -0.29, "C19": 0.01}, "work_function_eV": {"the_layer_alone": 3.48, "with_it": 3.56}, "wavenumbers_cm-1": "58i 58 71 88 104 122 128 137 138 149 175 196 213 248 263 268 281 314 376 497 523 569 574 593 885 895 907 928 937 955 977 1005 1008 1150 1154 1192 1205 1214 1216 1339 1353 1355 1380 1398 1411 1416 1423 1432 1439 1445 1449 2807 2824 2862 2880 2883 2897 2898 2911 2915 2933 2939 2952 2956 2987 3052", "to_the_nearest_spectators_Å": ["H8–H(l) 2.05", "H4–H(l) 2.10"], "structure_Å": "Al1 0.00 0.00 1.86; C2 0.48 -1.46 3.19; H3 0.73 -0.87 4.09; H4 -0.49 -1.94 3.43; C5 1.56 -2.51 2.96; H6 1.79 -3.08 3.88; H7 1.27 -3.25 2.19; H8 2.50 -2.07 2.60; C9 -1.05 1.36 2.93; H10 -2.10 1.04 2.82; H11 -1.02 2.36 2.45; C12 -0.70 1.49 4.42; H13 -1.31 2.26 4.93; H14 0.36 1.74 4.59; H15 -0.89 0.54 4.95; C16 2.47 0.90 1.90; H17 1.88 0.32 2.66; H18 3.36 0.23 1.87; C19 2.87 2.20 2.58; H20 2.02 2.88 2.69; H21 3.30 2.02 3.59; H22 3.62 2.74 1.98; Al(s) -0.79 2.02 -0.27; Al(s) 1.57 -1.37 -0.33; Ni(s) 1.60 1.08 0.03; Ni(s) -0.78 -0.46 -0.39; H(l) 4.24 -1.39 3.44; H(l) -2.40 -2.77 3.67"}}, "notes": ["Some of the clean face's values are from a cell of another width.", "In RPBE the reactant lies above the free molecule at this structure, so barriers and rates from that state mean little there."], "run_times": ["a search for a fragment's layers with the learned potential PET-MAD (274 atoms): 4,321 s on 16 vCPUs (AMD EPYC).", "anneals by molecular dynamics, and relaxations with a learned potential, and not DFT (166 atoms): 145 s on one shared H100.", "relaxations with a learned potential, and not DFT (166 atoms): 3 s on one shared H100.", "rev-vdW-DF2 relaxation of a slab in our DFT code, 4 runs (166 atoms): 204 to 1,444 s each on 16 vCPUs (AMD EPYC, Intel Xeon).", "rev-vdW-DF2 single point on a slab in our DFT code, with a search for lower electronic states, 4 runs (166 to 188 atoms): 44 to 1,193 s each on 16 vCPUs (AMD EPYC, Intel Xeon).", "a search for a fragment's poses with the learned potential PET-MAD (134 atoms): 1,502 s on 16 vCPUs (AMD EPYC).", "a search for a step's saddles with the learned potential PET-MAD, 2 runs (134 to 188 atoms): 1,001 to 2,688 s each on 16 vCPUs (AMD EPYC, Intel Xeon).", "a search for a fragment's poses among spectators with the learned potential PET-MAD (188 atoms): 2,240 s on 16 vCPUs (Intel Xeon).", "rev-vdW-DF2 search for a saddle and its ends in our DFT code, with the learned potential PET-MAD choosing the steps, 3 runs (188 atoms): 566 to 4,307 s each on 16 vCPUs (AMD EPYC, Intel Xeon).", "r²SCAN+rVV10 single point on a slab in our DFT code, with a search for lower electronic states, 2 runs (166 to 188 atoms): 338 to 416 s each on 16 vCPUs (AMD EPYC, Intel Xeon).", "optB88-vdW single point on a slab in our DFT code, with a search for lower electronic states, 2 runs (166 to 188 atoms): 57 to 111 s each on 16 vCPUs (AMD EPYC).", "RPBE single point on a slab in our DFT code, with a search for lower electronic states, 2 runs (166 to 188 atoms): 125 to 152 s each on 16 vCPUs (Intel Xeon).", "rev-vdW-DF2 force constants of an adsorbate by finite differences in our DFT code, 4 runs (188 atoms): 1,253 to 2,109 s each on 16 vCPUs (AMD EPYC, Intel Xeon)."]}